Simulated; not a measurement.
{"formula": "Cs2Cd(SeO3)2", "space_group": "R-3m", "property": "infrared spectrum", "method": {"name": "r²SCAN, from the harmonic vibrations at Γ and the Born charges", "program": "dft", "known_error": "In our tests of r²SCAN on 200 measured infrared and Raman lines of 41 crystals, half of the frequencies were within 1.6% and nine in ten within 7%, soft ones worst, but no intensity was compared with a measurement."}, "notes": ["By symmetry, the optical modes are 4A1g + 5Eg, seen in Raman spectra alone; 4A2u + 5Eu, seen in infrared spectra alone; and A1u + A2g, seen in neither.", "Only a few kinds of bond are examined in naming a mode's motion, so it may also stretch others.", "The lines are at their harmonic, transverse frequencies. Stability away from Γ wasn't calculated. Intensities are areas, averaged over directions and for a mole of the formula as it's written. A relative one has the largest as 100, and is null where symmetry forbids the line. Brackets give the direction of the field that is absorbed. Only the main shares of the kinetic energy are given.", "The remaining notes are on the crystal's structure and ground state.", "The gap in r²SCAN is typically 20 to 30% too narrow, by our tests."], "structure": {"cell": {"a": 5.837, "c": 20.978}, "sites": [["Cs", "6c", 0, 0, 0.1993], ["Cd", "3a", 0, 0, 0], ["Se", "6c", 0, 0, 0.3694], ["O", "18h", 0.1527, 0.8473, 0.5962]], "relaxed_in": "r²SCAN", "starting_structure": "a measured one from the Crystallography Open Database"}, "values": {"infrared_active_lines": 9, "strongest_line_cm-1": 708, "its_intensity_km_per_mol": 3008, "total_intensity_km_per_mol": 4559, "highest_polar_longitudinal_frequency_cm-1": 801, "lines": [{"frequency_cm-1": 66, "symmetry": "Eu (⊥ c)", "relative_intensity": 2, "raman_active": false, "kinetic_energy": "Cs 57%, Cd 21%"}, {"frequency_cm-1": 78, "symmetry": "A1g", "relative_intensity": null, "raman_active": true, "kinetic_energy": "Cs 99%"}, {"frequency_cm-1": 80, "symmetry": "Eg", "relative_intensity": null, "raman_active": true, "kinetic_energy": "Cs 47%, Se 36%, O 17%"}, {"frequency_cm-1": 98, "symmetry": "Eg", "relative_intensity": null, "raman_active": true, "kinetic_energy": "Cs 53%, Se 33%"}, {"frequency_cm-1": 100, "symmetry": "A2u (∥ c)", "relative_intensity": 2, "raman_active": false, "kinetic_energy": "Cs 58%, Cd 17%"}, {"frequency_cm-1": 109, "symmetry": "A2g", "relative_intensity": null, "raman_active": false, "kinetic_energy": "O 100%", "motion": "turns SeO₃ groups"}, {"frequency_cm-1": 128, "symmetry": "Eu (⊥ c)", "relative_intensity": 7, "raman_active": false, "kinetic_energy": "Cd 53%, Se 29%, O 18%"}, {"frequency_cm-1": 129, "symmetry": "A1u", "relative_intensity": null, "raman_active": false, "kinetic_energy": "O 100%", "motion": "turns SeO₃ groups"}, {"frequency_cm-1": 140, "symmetry": "A2u (∥ c)", "relative_intensity": 2, "raman_active": false, "kinetic_energy": "Cd 63%, Se 30%"}, {"frequency_cm-1": 140, "symmetry": "A1g", "relative_intensity": null, "raman_active": true, "kinetic_energy": "Se 74%, O 26%", "motion": "shifts SeO₃ groups"}, {"frequency_cm-1": 176, "symmetry": "Eg", "relative_intensity": null, "raman_active": true, "kinetic_energy": "O 99%", "motion": "turns SeO₃ groups"}, {"frequency_cm-1": 211, "symmetry": "Eu (⊥ c)", "relative_intensity": 21, "raman_active": false, "kinetic_energy": "O 89%", "motion": "turns SeO₃ groups"}, {"frequency_cm-1": 344, "symmetry": "Eg", "relative_intensity": null, "raman_active": true, "kinetic_energy": "O 91%", "motion": "bends SeO₃ groups"}, {"frequency_cm-1": 359, "symmetry": "Eu (⊥ c)", "relative_intensity": 2, "raman_active": false, "kinetic_energy": "O 91%", "motion": "bends SeO₃ groups"}, {"frequency_cm-1": 455, "symmetry": "A2u (∥ c)", "relative_intensity": 10, "raman_active": false, "kinetic_energy": "O 77%, Se 21%", "motion": "bends SeO₃ groups"}, {"frequency_cm-1": 478, "symmetry": "A1g", "relative_intensity": null, "raman_active": true, "kinetic_energy": "O 85%, Se 15%", "motion": "bends SeO₃ groups"}, {"frequency_cm-1": 697, "symmetry": "Eg", "relative_intensity": null, "raman_active": true, "kinetic_energy": "O 79%, Se 21%", "motion": "stretches Se–O antisymmetrically"}, {"frequency_cm-1": 708, "symmetry": "Eu (⊥ c)", "relative_intensity": 100, "raman_active": false, "kinetic_energy": "O 79%, Se 21%", "motion": "stretches Se–O antisymmetrically"}, {"frequency_cm-1": 793, "symmetry": "A2u (∥ c)", "relative_intensity": 5, "raman_active": false, "kinetic_energy": "O 89%", "motion": "stretches Se–O symmetrically"}, {"frequency_cm-1": 799, "symmetry": "A1g", "relative_intensity": null, "raman_active": true, "kinetic_energy": "O 89%", "motion": "stretches Se–O symmetrically"}]}, "ground_state": {"method": "r²SCAN", "program": "dft", "energy_above_hull_meV_per_atom": 0, "magnetic_order": "none"}, "notes_on_the_results": {"notes": ["The Born charges, as means over directions and each element's atoms, are 1.40 for Cs, 2.59 for Cd, 2.35 for Se and −1.68 for O. A line's dipole needn't follow from the mean Born charges, since their principal values run from 1.92 to 2.92 for Cd, from 0.97 to 3.05 for Se and from −2.78 to −1.07 for O."]}, "run_times": {"this_property": ["r²SCAN DFPT Γ-point phonons, permittivity and Born charges with their ground state (11 atoms, 4×4×4 k-mesh, further k-points of its own for the field's response): 23 s on 16 vCPUs (AMD EPYC)."]}}